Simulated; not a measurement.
{"formula": "YNiSb", "space_group": "F-43m", "property": "relaxed structure and ground state", "method": {"name": "PBE", "program": "dft", "in_general": "The crystal is relaxed with density functional theory in a plane-wave PAW code, using PBE, a GGA functional, with spin. DFT starts from a learned potential's guess (PET-MAD or PET-OMat) where that lies near the starting structure, and from the starting structure too where the guess goes far. A few collinear magnetic orders are tried wherever a moment survives, and the relaxation keeps the starting symmetry unless such an order lowers it. All this is at 0 K, for perfectly ordered crystals, without zero-point energy, spin–orbit coupling, a Hubbard U or long-range dispersion forces."}, "values": {"volume_Å3_per_atom": 21.47, "density_g_per_cm3": 6.94, "formation_energy_eV_per_atom": -0.909, "band_gap_eV": 0.3, "least_direct_gap_eV": 1.16, "magnetic_order": "none"}, "structure": {"cell": {"a": 6.363}, "sites": [["Y", "4a", 0, 0, 0], ["Ni", "4c", 0.25, 0.25, 0.25], ["Sb", "4b", 0.5, 0.5, 0.5]], "relaxed_in": "PBE", "starting_structure": "a measured one from the Crystallography Open Database", "before_relaxation": {"space_group": "F-43m", "cell": {"a": 6.312}, "sites": [["Y", "4a", 0, 0, 0], ["Ni", "4c", 0.25, 0.25, 0.25], ["Sb", "4b", 0.5, 0.5, 0.5]]}}, "measured": ["Measured at an unlisted temperature: a = 6.312 Å (Proc. Rare Earth Res. Conf., 11th 2, 642, 1974; COD 1523479). The relaxed volume is 2.4% larger."], "notes_on_the_results": {"notes": ["Relaxed YNiSb: space group F-43m, 3 atoms in the primitive cell, 21.47 Å³ per atom, 6.94 g/cm³", "Neighbours: Y has 4 Ni at 2.76 Å and 6 Sb at 3.18 Å. Ni has 4 Y at 2.76 Å and 4 Sb at 2.76 Å. Sb has 4 Ni at 2.76 Å and 6 Y at 3.18 Å.", "Formation energy: −0.909 eV per atom, from hcp Y (space group P6_3/mmc), ferromagnetic fcc Ni (space group Fm-3m) and rhombohedral Sb (space group R-3m).", "Magnetism: no moments survive from a start with parallel spins.", "Band gap (PBE): 0.30 eV, indirect, from Γ to X. The least direct gap is 1.16 eV, at a point near k = (0.17, 0.06, 0). Here k is in the reciprocal axes of the conventional cell."]}, "run_times": {"this_calculation": ["PBE single point, 5 runs (3 atoms): from 1 s (6×6×6 k-mesh, light settings) to 2 s (6×6×6 k-mesh, spin-polarised, light settings) on 4 vCPUs, summing to 9 s.", "PBE relaxation (3 atoms, 7×7×7 k-mesh, 4 steps): 6 s on 4 vCPUs (Intel Xeon).", "PBE single point with band energies, 3 runs (3 atoms, 7×7×7 k-mesh): from 1 s (bands at 11 k-points) to 4 s (bands at 73 k-points) on 4 vCPUs, summing to 7 s.", "Together these used 88 vCPU-seconds."]}}